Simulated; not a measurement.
{"formula": "La2Au3Zn4Sn", "space_group": "P-4m2", "property": "electric field gradients and quadrupole couplings", "method": {"name": "r²SCAN", "program": "dft", "known_error": "These runs use's own PAW data, which differ from the ground state's."}, "notes": ["The gradients are for atoms at rest. Vzz is the tensor's principal value of largest size. A coupling is the size of eQVzz/h, for the isotope's tabulated quadrupole moment Q (Stone, IAEA, INDC(NDS)-0833, 2021). A site's number counts its element's sites in the structure's order.", "Spin–orbit coupling is left out, which can move the gradients at and beside Au and Sn. In our tests it moved some heavy elements' by next to nothing, and Bi's in Bi₂Se₃ by over half."], "caution": "Some of these results are doubtful; see the notes after them.", "structure": {"cell": {"a": 4.397, "c": 10.928}, "sites": [["La", "2g", 0, 0.5, 0.2572], ["Au", "1a", 0, 0, 0], ["Au", "2g", 0, 0.5, 0.628], ["Zn", "1c", 0.5, 0.5, 0.5], ["Zn", "1d", 0, 0, 0.5], ["Zn", "2g", 0, 0.5, 0.8586], ["Sn", "1b", 0.5, 0.5, 0]], "relaxed_in": "r²SCAN", "starting_structure": "a calculated one from the Alexandria database"}, "values": {"sites": {"La": {"Vzz_1e21_V_per_m2": 6.1, "asymmetry": 0.38, "isotope": "139La", "quadrupole_coupling_size_MHz": 30.4, "highest_NQR_line_MHz": 6.41}, "Au1": {"Vzz_1e21_V_per_m2": -11.0, "asymmetry": 0.0, "Vzz_axis": "along c", "isotope": "197Au", "quadrupole_coupling_size_MHz": 145, "highest_NQR_line_MHz": 72.7}, "Au2": {"Vzz_1e21_V_per_m2": -6.27, "asymmetry": 0.63, "Vzz_axis": "along c (towards a neighbouring Zn)", "isotope": "197Au", "quadrupole_coupling_size_MHz": 82.9, "highest_NQR_line_MHz": 44.1}, "Zn1": {"Vzz_1e21_V_per_m2": -1.14, "asymmetry": 0.0, "isotope": "67Zn", "quadrupole_coupling_size_MHz": 3.35, "highest_NQR_line_MHz": 1.0}, "Zn2": {"Vzz_1e21_V_per_m2": -0.43, "asymmetry": 0.0, "isotope": "67Zn", "quadrupole_coupling_size_MHz": 1.26, "highest_NQR_line_MHz": 0.379}, "Zn3": {"Vzz_1e21_V_per_m2": -1.95, "asymmetry": 0.33, "isotope": "67Zn", "quadrupole_coupling_size_MHz": 5.76, "highest_NQR_line_MHz": 1.69}, "Sn": {"Vzz_1e21_V_per_m2": -16.9, "asymmetry": 0.0}}}, "ground_state": {"method": "r²SCAN", "program": "dft", "energy_above_hull_meV_per_atom": 38, "magnetic_order": "none"}, "notes_on_the_results": {"notes": ["By Löwdin's projections in the DFT code, Au1's d orbitals hold 9.70 electrons, and dxy + dx²−y² − (dxz + dyz)/2 − dz² is +0.01, with z along the axis of Vzz; Au2's d orbitals hold 9.69 electrons, and dxy + dx²−y² − (dxz + dyz)/2 − dz² is −0.01, with z along the axis of Vzz. These counts move charge from anions to cations, so they compare only between sites with like neighbours, and to about 0.03 electron. A positive imbalance makes Vzz more positive, but uneven p orbitals, which aren't counted, often outweigh it.", "The gradient at Au1 and Au2 is less sure than the known error says. Those of linear gold(I) were 11 to 38% too small, and those of square-planar gold(III) up to 1.9 mm/s off, most of all where the measured one is near zero.", "At La, Zn1, Zn2, Zn3 and Sn, a coarser mesh of k-points may change the gradient by up to a quarter, or by 0.04 × 10²¹ V/m² where it is small."]}, "run_times": {"this_property": ["r²SCAN single point with electric field gradients (10 atoms, 1,960 k-points): 3.6 min on 4 vCPUs (Intel Xeon).", "r²SCAN single point with electric field gradients on a coarser k-mesh as a check (10 atoms, 864 k-points): 1.7 min on 4 vCPUs (Intel Xeon).", "r²SCAN single point (10 atoms, 384 k-points): 48 s on 4 vCPUs (AMD EPYC).", "Together these used 25 vCPU-minutes."]}}